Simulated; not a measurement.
{"formula": "PbInTiI6", "space_group": "P1", "property": "magnetic ground state among collinear orders", "method": {"name": "r²SCAN+U+rVV10 (U = 1.4 eV on Ti)", "program": "dft", "known_error": "On oxides and halides with a U in our tests, it told rightly whether a magnet has a net moment or is an antiferromagnet in 158 of 184, missed measured ordered moments by 0.3 μB on average, and gave an order to 10 of 11 that really have none. Its competing phases and elements may have used any of our builds. Put on one zero, their energies agreed within 0.13 meV per atom in nine of ten, but about one magnetic run in fifty ended in another state."}, "notes": ["The moments are spins alone, and a site's is that within a sphere whose radius is about 0.4 of its atom's shortest bond.", "The values with spin–orbit coupling rest on a further run, with no atom moved and the spins started along c. All the others leave it out.", "In our tests on five chlorides and bromides, the gap in r²SCAN with a U was up to 1.5 eV too narrow.", "A U can give moments to a compound with one d electron that really has none, as it does the metal SrVO₃, and VO₂, whose ions really pair.", "With a U, an order of the d orbitals can distort a crystal far more than it really does."], "caution": "Some of these results are doubtful; see the notes after them.", "structure": {"cell": {"a": 6.803, "b": 7.751, "c": 7.766, "alpha": 119.14, "beta": 90.02, "gamma": 90.52}, "sites": [["Pb", "1a", 0, 0, 0], ["In", "1a", 0.45, 0.6807, 0.3359], ["Ti", "1a", 0.0516, 0.3421, 0.6677], ["I", "1a", 0.302, 0.2661, 0.9121], ["I", "1a", 0.3045, 0.67, 0.7468], ["I", "1a", 0.3053, 0.0952, 0.3447], ["I", "1a", 0.821, 0.008, 0.6143], ["I", "1a", 0.8214, 0.607, 0.9923], ["I", "1a", 0.8268, 0.3935, 0.3981]], "relaxed_in": "r²SCAN+U+rVV10 (U = 1.4 eV on Ti)", "starting_structure": "a calculated one from the Alexandria database"}, "values": {"magnetic_order": "ferromagnetic", "kind_of_order_is_decided_in_this_method": false, "net_moment_μB_per_formula_unit": 1.0, "magnetisation_T": 0.033, "site_moments_μB": {"Ti": 0.96}, "with_spin_orbit": {"sizes_of_spin_moments_μB": {"Ti": 0.96}, "net_spin_moment_μB_per_formula_unit": 1.0}, "without_it_on_the_same_k_points": {"sizes_of_spin_moments_μB": {"Ti": 0.96}, "net_spin_moment_μB_per_formula_unit": 1.0}, "list_of_orders": [{"order": "parallel spins", "energy_meV_per_magnetic_atom": 0}, {"order": "spins opposed in none of the Ti–Ti pairs at 6.80 Å, all at 7.75 Å and all at 7.77 Å", "energy_meV_per_magnetic_atom": 0.5}, {"order": "spins opposed in none of the Ti–Ti pairs at 6.80 Å, none at 7.75 Å and all at 7.77 Å", "energy_meV_per_magnetic_atom": 0.5}, {"order": "spins opposed in all of the Ti–Ti pairs at 6.80 Å, none at 7.75 Å and none at 7.77 Å", "energy_meV_per_magnetic_atom": 0.7}]}, "ground_state": {"method": "r²SCAN+U+rVV10", "program": "dft", "energy_above_hull_meV_per_atom": 56}, "notes_on_the_results": {"notes": ["By their coarse meshes of k-points, the list's energies can be several meV off.", "The lowest orders that were compared lie within 1 meV per magnetic atom of each other, so in this method the crystal would order only below about 10 K, if at all, unless other pairs of spins couple more strongly.", "The crystal's relaxation moved far from the starting structure.", "The crystal's relaxation began in space group P312 with 9 atoms in the primitive cell, and didn't keep that symmetry.", "The magnetic order is undecided, since the lowest states are too close to rank with confidence. One of them has opposed spins and no net moment, and the values are for another.", "This is the lowest state found from ten collinear starts. The list's distances and energies, per Ti, are from rougher runs with fewer k-points, on the structure relaxed from parallel spins. With the full k-points, and relaxed only where that promised a gain, the best other state lies 0.5 meV per Ti higher. The gap depends on the order: in r²SCAN+U+rVV10 and on the same k-points, another state, with opposed spins and no net moment, has a gap that is 0.06 eV wider. The list leaves out further states, from +0.7 up.", "The electrons with a U may settle in several states, and this is the lowest that a search found in this cell. The orbitals with a U have less symmetry than the starting structure, and the atoms were free to follow. A run that starts from free atoms' orbitals, with high parallel spins, ends instead in another insulating state. That lies 3 meV per atom above the lowest state that a search of the orbitals finds, with both on a starting guess that a learned potential had relaxed and DFT hadn't."]}}